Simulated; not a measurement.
{"formula": "La10OSe14", "space_group": "I4_1/acd", "property": "relaxed structure and ground state", "method": {"name": "vdW-DF3-opt2", "program": "VASP 6.6.1", "in_general": "The crystal is relaxed with density functional theory in VASP, a plane-wave PAW code, using vdW-DF3-opt2, a nonlocal van der Waals functional, with spin. DFT starts from a learned potential's guess (PET-MAD or PET-OMat) where that lies near the starting structure, and from the starting structure too where the guess goes far. A few collinear magnetic orders are tried wherever a moment survives, and the relaxation keeps the starting symmetry unless such an order lowers it. All this is at 0 K, for perfectly ordered crystals, without zero-point energy, spin–orbit coupling or a Hubbard U. VASP gives the energies, forces and stresses, and our own optimiser moves the atoms and the cell, with the stress corrected for the finite cutoff."}, "values": {"volume_Å3_per_atom": 26.38, "density_g_per_cm3": 6.32, "formation_energy_eV_per_atom": -2.209, "band_gap_eV": 1.49, "least_direct_gap_eV": 1.52, "magnetic_order": "none"}, "structure": {"origin_choice": 2, "cell": {"a": 15.868, "c": 20.955}, "sites": [["La", "16f", 0.1331, 0.3831, 0.125], ["La", "32g", 0.0043, 0.3794, 0.3101], ["La", "32g", 0.1305, 0.0268, 0.0473], ["O", "8a", 0, 0.25, 0.375], ["Se", "16e", 0.3563, 0, 0.25], ["Se", "32g", 0.0214, 0.1189, 0.5009], ["Se", "32g", 0.0391, 0.0715, 0.1719], ["Se", "32g", 0.1583, 0.0701, 0.9076]], "relaxed_in": "vdW-DF3-opt2", "starting_structure": "a measured one from the Crystallography Open Database", "before_relaxation": {"space_group": "I4_1/acd", "origin_choice": 2, "cell": {"a": 15.92, "c": 21.065}, "sites": [["La", "16f", 0.1333, 0.3833, 0.125], ["La", "32g", 0.0043, 0.3796, 0.3096], ["La", "32g", 0.13, 0.0269, 0.0472], ["O", "8a", 0, 0.25, 0.375], ["Se", "16e", 0.3552, 0, 0.25], ["Se", "32g", 0.0219, 0.1187, 0.5012], ["Se", "32g", 0.0391, 0.071, 0.1717], ["Se", "32g", 0.1578, 0.0705, 0.9073]]}}, "measured": ["The calculation began from the structure of COD 1508488 (Weber et al., Crystals, 2012, doi:10.3390/cryst2031136)."], "notes_on_the_results": {"notes": ["Relaxed La₁₀OSe₁₄: space group I4_1/acd, 100 atoms in the primitive cell, 26.38 Å³ per atom, 6.32 g/cm³", "Neighbours: La1 has 8 Se at 2.99 to 3.21 Å. La2 has 1 O at 2.46 Å and 7 Se at 2.94 to 3.46 Å [1 more Se at 4.02 Å]. La3 has 8 Se (7 at 2.98 to 3.09 and 1 at 3.55 Å) and 1 La at 3.86 Å [distorted LaSe₈ triangular dodecahedron]. O has 4 La at 2.46 Å. Se1 has 6 La (2 at 3.01, 2 at 3.18 and 2 at 3.21 Å). Se2 has 5 La at 2.94 to 3.46 Å. Se3 has 5 La at 2.99 to 3.15 Å. Se4 has 6 La at 3.04 to 3.55 Å.", "Formation energy: −2.209 eV per atom, from double hcp La (space group P6_3/mmc), O₂ molecules and trigonal Se (space group P3_121).", "Magnetism: no moments survive from a start with parallel spins.", "Band gap (vdW-DF3-opt2): 1.49 eV, indirect, from Γ to a point near k = (0, 0, 0.33). At their nearest, the two edges' k-points lie 0.10 Å⁻¹ apart. The least direct gap is 1.52 eV, at Γ. Here k is in the reciprocal axes of the conventional cell."]}, "run_times": {"this_calculation": ["The learned potential PET-MAD, first guess at the structure, which DFT may not use (100 atoms): 20 s on 4 vCPUs (AMD EPYC).", "VASP, vdW-DF3-opt2 single point, 2 runs (100 atoms): 60 min (4 k-points, spin-polarised, light settings) and 81 min (2×2×2 k-mesh) on 32 vCPUs (AMD EPYC).", "The learned potential PET-OMat, finite-difference Hessian to precondition DFT's relaxation (100 atoms): 21 s on 4 vCPUs (AMD EPYC).", "VASP, vdW-DF3-opt2 relaxation (100 atoms, 4 k-points, 4 steps): 7.9 h on 32 vCPUs (AMD EPYC).", "VASP, vdW-DF3-opt2 single point with band energies (100 atoms, 4 k-points, bands at 39 k-points): 6.8 h on 32 vCPUs (AMD EPYC).", "Together these used 547 vCPU-hours."]}}